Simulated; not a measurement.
{"formula": "K2AmF7", "space_group": "C2/c", "property": "relaxed structure and formation energy", "method": {"name": "r²SCAN", "program": "dft", "known_error": "On compounds of Pa to Cm in our tests, with or without rVV10, it missed over 50 measured formation enthalpies by 0.07 to 0.08 eV per atom and 147 volumes by 2.2% on average."}, "notes": ["DFT took every step of the relaxation. No distortion of lower symmetry was looked for, except any that an order of spins or orbitals brings, so the crystal may be unstable against one.", "The values with spin–orbit coupling rest on a further run, with no atom moved and the spins started along c. All the others leave it out. With Pa to Cm we haven't tested the coupling's effect on the formation energy against measurement, and it can differ much between functionals and between programs.", "The hull is built from a list of measured and predicted phases of these elements, in the same method. Most of those were relaxed by a learned potential and then loosely by DFT, which in a few left the potential's cell as it was.", "In our tests the cohesive energies of Th to Cm missed by up to 1 eV per atom.", "The density takes Am's mass number as 243.", "A label such as F1 counts that element's sites, in the structure's order.", "The formation energy is relative to bcc K, distorted double hcp Am (antiferromagnetic in r²SCAN, unlike the real metal) and F₂ molecules.", "Nearly all the compounds of Am from which the hull is built are copies of like elements' compounds, so a missing competing phase is likelier than usual.", "A partly filled 5f shell has several states in r²SCAN, and a calculation can end in one that is up to 0.1 eV per atom above the lowest, with another gap and another ranking of the magnetic orders. In our tests against measurement, r²SCAN bound trivalent americium too weakly, by about 0.8 eV for each Am atom, and tetravalent by 0.4. So it can make americium divalent where it really isn't.", "The moments on americium are the spins alone, without the orbital moment, which opposes the spin and is usually as large or larger. The real moments on americium, and their order, may be quite different, or they may vanish.", "Americium has no stable isotope, so this crystal is radioactive.", "r²SCAN can choose the wrong magnetic order, or give one to a crystal that really has none."], "values": {"formation_energy_eV_per_atom": -3.12, "energy_above_hull_meV_per_atom": 18, "cohesive_energy_eV_per_atom": 4.13, "band_gap_eV": 1.18, "gap_is_direct": true, "least_direct_gap_eV": 1.18, "density_g_per_cm3": 5.09, "volume_Å3_per_atom": 14.83, "magnetic_order": "ferromagnetic", "kind_of_order_is_decided_in_this_method": true, "net_moment_μB_per_formula_unit": 4.0, "formation_energy_with_spin_orbit_eV_per_atom": -3.185, "band_gap_with_spin_orbit_eV": 1.11, "dimensions_of_bonding": 3, "is_polar": false, "nearest_neighbours_Å": {"Am–F": 2.13, "K–F": 2.65}, "neighbours": {"K": "10 F (9 at 2.65 to 2.96 and 1 at 3.34 Å) [1 more F at 3.67 Å]", "Am": "9 F at 2.13 to 2.47 Å", "F1": "1 Am at 2.14 Å and 4 K (2 at 2.65 and 2 at 3.34 Å)", "F2": "2 Am at 2.24 and 2.47 Å and 2 K at 2.69 and 2.92 Å", "F3": "1 Am at 2.17 Å and 3 K (1 at 2.75, 1 at 2.86 and 1 at 2.96 Å)", "F4": "1 Am at 2.13 Å and 3 K (1 at 2.65, 1 at 2.68 and 1 at 2.88 Å)"}, "shortest_distances_of_other_pairs_Å": {"K–K": 3.88, "K–Am": 3.92}, "lowest_mixture_of_other_formulas": [{"formula": "K3AmF8", "space_group": "I4/mmm", "share_of_atoms": 0.6, "formation_energy_eV_per_atom": -3.139, "structure_is_by_analogy": true}, {"formula": "KAmF6", "space_group": "R-3", "share_of_atoms": 0.4, "formation_energy_eV_per_atom": -3.138, "structure_is_by_analogy": true}], "energy_above_that_mixture_meV_per_atom": 18}, "structure": {"cell": {"a": 13.586, "b": 6.683, "c": 8.01, "beta": 125.37}, "sites": [["K", "8f", 0.1746, 0.0143, 0.2415], ["Am", "4e", 0, 0.5301, 0.25], ["F", "4e", 0, 0.85, 0.25], ["F", "8f", 0.0795, 0.373, 0.072], ["F", "8f", 0.1074, 0.2721, 0.4264], ["F", "8f", 0.181, 0.392, 0.8683]], "relaxed_in": "r²SCAN", "before_relaxation": {"source": "a guess, made by putting other elements into another crystal's structure, with its cell estimated from like compounds, by learned potentials and a fit to DFT's volumes", "space_group": "C2/c", "cell": {"a": 13.42, "b": 6.658, "c": 8.027, "beta": 125.72}, "sites": [["K", "8f", 0.1733, 0.0115, 0.2382], ["Am", "4e", 0, 0.5238, 0.25], ["F", "4e", 0, 0.8488, 0.25], ["F", "8f", 0.0786, 0.3697, 0.0711], ["F", "8f", 0.1139, 0.2731, 0.4336], ["F", "8f", 0.1802, 0.387, 0.8625]]}}, "notes_on_the_results": {"notes": ["Through its 9 F, Am shares edges with 2 Am. That count leaves out K.", "The relaxed crystal is itself among the listed phases, one built by analogy with a form of K₂PuF₇.", "The band gap is direct, at a point near k = (0.3, 0.5, −0.49). Both edges of the gap belong to the majority spin. The valence bands are as high at the zone-boundary point k = (0.5, 0.5, 0), to within 0.01 eV. The conduction bands are as low at the zone-boundary point k = (0.5, 0.5, −0.5), to within 0.01 eV. r²SCAN puts the filled 5f levels of americium too high and the empty ones too low, so the real gap may be much wider than r²SCAN's, as it was by 1.5 to 2 eV in our tests of three dioxides. Here k is in the reciprocal axes of the conventional cell."]}, "run_times": {"relaxation_and_ground_state": ["r²SCAN single point, 6 runs (20 atoms, spin-polarised): from 47 s (24 k-points, light settings) to 78 s (36 k-points) on 4 vCPUs (Intel Xeon), summing to 6.4 min.", "r²SCAN single point, 22 runs (spin-polarised): from 23 s (40 atoms, 18 k-points, light settings) to 4.6 min (80 atoms, 36 k-points) on 16 vCPUs, summing to 27 min.", "r²SCAN relaxation (20 atoms, 36 k-points, spin-polarised, 7 steps): 85 s on 16 vCPUs (Intel Xeon).", "r²SCAN single point with band energies, 3 runs (20 atoms, spin-polarised): from 29 s (24 k-points, bands at 17 k-points) to 85 s (144 k-points, bands at 53 k-points) on 16 vCPUs (Intel Xeon), summing to 3.1 min.", "r²SCAN+SOC single point with band energies (20 atoms, 24 k-points, bands at 17 k-points): 1.7 min on 16 vCPUs (Intel Xeon).", "Together these used 9.4 vCPU-hours."]}}